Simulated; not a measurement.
{"formula": "Mn2Ni", "space_group": "I4_1/amd", "property": "optical response and colour of a metal", "method": {"name": "r²SCAN", "program": "dft", "known_error": "In our tests on 21 metals, its reflectance near 633 nm missed the measured one by 4 percentage points in the median, but by 19 to 28 in copper, TiN and AuAl₂, and in an earlier test by 38 in VN."}, "notes": ["The spectrum is that of independent particles, without local fields or spin–orbit coupling. The free electrons' damping isn't calculated, but taken as 0.1 eV. The transitions between bands are smeared by 0.1 eV, and their lifetimes, which would smooth peaks and dips, are left out.", "A reflectance is a flat surface's at normal incidence, and the colour is that of its mirror reflection in daylight. They and ε are means over polarisations. The film is free-standing and has that mean ε, and the sunlight is AM1.5G. The sphere is far smaller than the wavelength, and a value for a range is a mean over photon energy.", "These are the figures of the magnetic order that is given, and can change much with that order. The plasma energy and colour can be far off if the moments are false. Its magnetic order, with its orbitals, has less symmetry than the structure, and so adds to any difference between polarisations. Domains, or warmth, would average that part out.", "The lowest plasmon is taken as the first energy at which ε₁ rises through zero with an ε₂ under 2, or under 5 if that zero is sharp. The strongest peak of energy loss can lie far higher. Over 8 eV ε₁ often grazes zero, so the plasmon can be many eV wide, and another zero could have counted. Its energy hasn't been tested against measurement.", "The remaining notes are on the crystal's structure and ground state.", "r²SCAN can give a metal moments that are too large, or that the real one lacks, and can choose the wrong order.", "r²SCAN's large moments on Mn made several metals' volumes over 5% too large in our tests."], "caution": "The crystal's structure or ground state is in some doubt; see the notes after the results.", "values": {"unscreened_plasma_energy_of_free_electrons_eV": 3.15, "least_unscreened_plasma_energy_over_polarisations_eV": 1.85, "polarisation_of_plasmon_and_onset": "across c", "lowest_plasmon_eV": 12.23, "interband_onset_eV": null, "reflectance_percent": {"450 nm": 57, "550 nm": 57, "633 nm": 59, "650 nm": 59}, "permittivity_at_633_nm": {"ε1": 5.9, "ε2": 33}, "interband_ε2": {"0.5 eV": 39, "0.75 eV": 32, "1 eV": 28, "1.25 eV": 27, "1.5 eV": 26, "2 eV": 32, "3 eV": 21, "5 eV": 6.9}, "colour_CIELAB": {"L*": 81, "a*": 1, "b*": 0, "C*": 1}, "sunlight_absorbed_by_an_opaque_piece_percent": 43, "daylight_through_a_10_nm_film_percent": 15, "width_of_hyperbolic_range_eV": 0.0, "absorption_of_a_small_sphere_in_water_um2_per_um3": {"400 to 700 nm": 10, "700 to 1350 nm": 3.7}, "mean_interband_ε2_from_800_to_2500_nm": 30}, "structure": {"origin_choice": 2, "cell": {"a": 3.631, "c": 22.968}, "sites": [["Mn", "8e", 0, 0.25, 0.1243], ["Mn", "8e", 0, 0.25, 0.2882], ["Ni", "8e", 0, 0.25, 0.7921]], "relaxed_in": "r²SCAN", "starting_structure": "a calculated one from the Alexandria database"}, "ground_state": {"method": "r²SCAN", "program": "dft", "energy_above_hull_meV_per_atom": 40, "magnetic_order": "antiferromagnetic"}, "notes_on_the_results": {"notes": ["The free electrons' plasma energy is 3.15 eV (3.6 across c and 1.8 along c). The plasmon is given for light polarised across c, where the crystal conducts best. That polarisation's ε₁ first rises through zero at 0.66 eV, but with an ε₂ of 34 that is too damped to count as a plasmon. The lowest zero that is sharp, or has little loss, is the plasmon at 12.23 eV.", "Up to 8 eV, the mean ε₂ of the transitions between bands has local peaks of 34 at 1.9 eV and 4.3 at 7.5 eV. For light polarised across c, the ε₂ of the transitions between bands is already over 1 at 0.3 eV, the lowest energy that is looked at, so no onset is given. A clear window, in which it stays under 1 just above the plasmon, is looked for only where the plasmon lies under 5 eV.", "At 633 nm, depending on the polarisation, it reflects 60% across c and 56% along c, a contrast of 4 points.", "The absorption of a small sphere of it in water has no strong, clear peak between 0.5 and 5 eV, but rises to 77 μm² per μm³ by 5 eV. The sphere's plasmon needs ε₁ near −3.5 and a small ε₂.", "From 0.3 eV, the lowest energy that is looked at, to 0.65 eV, ε₁ is negative for one polarisation and positive for another, and that is the widest of several such stretches. But to count as hyperbolic it has to be larger in size than ε₂ in both, and no such range is 0.05 eV wide. Within that stretch it comes nearest at 0.40 eV, where ε is −39 + 54i across c and 36 + 53i along c.", "The remaining notes are on the crystal's structure and ground state.", "A non-collinear magnetic order, of which none was calculated, is likely to be lower.", "In its magnetic order, a distortion shifts atoms by up to 0.02 Å, which is averaged out in the structure that is given."]}, "run_times": {"this_property": ["r²SCAN single point with independent-particle optics (12 atoms, 675 k-points, 207 bands, k·p interpolation between the k-points, spin-polarised): 4.0 min on 16 vCPUs (AMD EPYC)."]}}